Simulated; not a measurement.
{"material": "amorphous Hf₀.₇Sn₀.₃O₁.₇₁N₀.₁₉ on 4H-SiC", "family": "amorphous insulators on GaN and silicon carbide", "design": {"channel": "4H-SiC", "host": "Hf", "guest": "Sn", "share": 0.3, "nitrogen": 0.1}, "what": "one cell of amorphous Hf₀.₇Sn₀.₃O₁.₇₁N₀.₁₉", "formula": "Hf25Sn11N6O63", "method": "Quenched from the melt with the learned potential PET-MAD, which also gave the vibrations, and relaxed with its cell in r²SCAN (our DFT code). The gap with vibrations is from one snapshot, so its difference from the gap at rest is noisy. A gap is at Γ. It passes over one filled level for every 20 anions, and up to as many empty ones that are spread over fewer than ten atoms. The optical permittivity is from r²SCAN in VASP.", "check_against_measurements": {"summary": "Barriers for holes were compared with 18 photoemission values from three groups, mostly of simple oxides on GaN. A change of insulator within one group's values was 0.63 eV off, against 1.03 eV for predicting no change, but among the metal oxides alone it was hardly better than predicting no change. Barriers for electrons failed the same check (1.6 eV off, no better than no change), and oxynitrides, the interface's own dipole and the other properties are unchecked.", "properties": {"barrier for holes": {"bar": "missed, with an error in a change of 0.63 eV, where 0.5 was allowed and predicting no change gives 1.03", "least_change_taken_as_resolved": "0.65 eV"}}, "failed": {"barrier for electrons": "an error in a change of 1.63 eV, against a bar of 0.50 and 1.60 for predicting no change"}}, "known_limit": "Against 12 measured cases on GaN and SiC, ten of this method's conduction edges were within about 0.8 eV, as often high as low. MgO's was about 3 eV too low, and that of an oxide of Al and Ti 1.5 eV too high. So a change in the barrier for electrons between insulators was no better than predicting none.", "caveats": ["By our own rule, a cell is partly crystallised if its cations' strongest Bragg peak is over half a perfect crystal's. Glassy ones have 0.15 to 0.4 of it, and some lie between.", "The hybrid's gaps of these glasses can miss those of real films by about 2 eV either way. Silica's is 9.9 eV against a measured 8.9 (Afanas'ev and Stesmans, 2000), and MgO's barriers on GaN are 2.3 eV for holes and 0.1 for electrons, against a measured 1.2 and 2.8 (Supardan and colleagues, 2019)."], "quench_ps": 14.4, "partly_crystallised": false, "density_g_cm3": 8.194, "optical_permittivity_zz": 4.377, "gap_ev": {"r2scan": 3.151, "hse06": 4.085, "dielectric_dependent_pbe0": 4.638, "dielectric_dependent_pbe0_with_vibrations": 4.534}, "cations": {"Hf": {"anions_around": 6.24, "median_bond_angstrom": 2.118}, "Sn": {"anions_around": 5.455, "median_bond_angstrom": 2.069}}, "largest_force_left_ev_angstrom": 0.058, "structure_from_learned_potential": {"lattice_angstrom": [[11.175, 0.0, 0.0], [0.0, 11.175, 0.0], [0.0, 0.0, 11.175]], "sites_fractional": [["O", 0.4876, 0.9747, 0.7223], ["O", 0.5116, 0.7549, 0.4802], ["O", 0.2164, 0.8375, 0.6018], ["O", 0.2302, 0.0242, 0.8726], ["O", 0.4694, 0.6108, 0.2816], ["O", 0.2614, 0.7999, 0.8703], ["Sn", 0.8145, 0.0539, 0.6409], ["Sn", 0.0237, 0.0352, 0.2708], ["Hf", 0.5965, 0.8407, 0.6487], ["O", 0.8273, 0.3295, 0.959], ["Hf", 0.5849, 0.7683, 0.9901], ["O", 0.5452, 0.936, 0.9492], ["N", 0.9894, 0.9808, 0.8173], ["Sn", 0.3215, 0.6331, 0.8145], ["Sn", 0.1412, 0.906, 0.9757], ["O", 0.0465, 0.4542, 0.554], ["Hf", 0.7367, 0.318, 0.7962], ["O", 0.8493, 0.4511, 0.7167], ["O", 0.0076, 0.6711, 0.2322], ["O", 0.8847, 0.5785, 0.0682], ["Hf", 0.4371, 0.444, 0.3358], ["Hf", 0.6161, 0.3131, 0.5214], ["Hf", 0.049, 0.8214, 0.5376], ["O", 0.3207, 0.7922, 0.352], ["N", 0.9894, 0.3809, 0.3299], ["O", 0.0736, 0.4196, 0.0861], ["Hf", 0.4262, 0.2808, 0.036], ["O", 0.4501, 0.146, 0.1365], ["O", 0.1565, 0.1496, 0.2765], ["N", 0.9758, 0.9926, 0.9474], ["Hf", 0.1691, 0.3655, 0.9239], ["O", 0.9572, 0.6653, 0.5559], ["O", 0.934, 0.1341, 0.3959], ["O", 0.4056, 0.7476, 0.6859], ["Sn", 0.3129, 0.1453, 0.4946], ["O", 0.9365, 0.1685, 0.1577], ["Hf", 0.2467, 0.4179, 0.6027], ["N", 0.569, 0.2455, 0.88], ["O", 0.7164, 0.1191, 0.2696], ["Hf", 0.0686, 0.5941, 0.0421], ["O", 0.1789, 0.2756, 0.5019], ["O", 0.7851, 0.3102, 0.4571], ["O", 0.0501, 0.5125, 0.875], ["Sn", 0.8979, 0.1635, 0.9795], ["Hf", 0.6563, 0.6391, 0.4245], ["Hf", 0.1633, 0.7748, 0.2695], ["Hf", 0.1426, 0.317, 0.2229], ["O", 0.4586, 0.6376, 0.9375], ["O", 0.2506, 0.2868, 0.075], ["O", 0.5806, 0.9494, 0.1867], ["Sn", 0.8188, 0.7113, 0.1839], ["O", 0.5894, 0.4781, 0.4435], ["Hf", 0.8288, 0.2664, 0.2864], ["Sn", 0.4605, 0.3248, 0.7542], ["O", 0.6222, 0.4188, 0.6766], ["O", 0.9377, 0.9339, 0.5967], ["O", 0.054, 0.2222, 0.91], ["O", 0.3442, 0.5307, 0.4854], ["N", 0.4121, 0.2937, 0.5829], ["O", 0.7375, 0.9352, 0.776], ["O", 0.3759, 0.4822, 0.7334], ["O", 0.6734, 0.4824, 0.8865], ["Hf", 0.3893, 0.6017, 0.1014], ["Hf", 0.8738, 0.8401, 0.8761], ["O", 0.6879, 0.9533, 0.5542], ["O", 0.0315, 0.7593, 0.9616], ["O", 0.9602, 0.1841, 0.6391], ["O", 0.1594, 0.3253, 0.7379], ["O", 0.6756, 0.7684, 0.2976], ["O", 0.8067, 0.1486, 0.8157], ["Hf", 0.9911, 0.5607, 0.3978], ["Sn", 0.9983, 0.2794, 0.4906], ["O", 0.4561, 0.4291, 0.1345], ["O", 0.5238, 0.2727, 0.3637], ["O", 0.6565, 0.6235, 0.0979], ["O", 0.4482, 0.7725, 0.1205], ["O", 0.6838, 0.1924, 0.6455], ["O", 0.2699, 0.4071, 0.2976], ["Sn", 0.1002, 0.1336, 0.7574], ["O", 0.1429, 0.9185, 0.1559], ["O", 0.6961, 0.6795, 0.5917], ["Hf", 0.7446, 0.4708, 0.0518], ["O", 0.7237, 0.3692, 0.1921], ["Hf", 0.7183, 0.5862, 0.7458], ["O", 0.8912, 0.914, 0.2333], ["O", 0.1891, 0.596, 0.6807], ["O", 0.0789, 0.8995, 0.3812], ["O", 0.3345, 0.2919, 0.879], ["O", 0.8201, 0.6016, 0.3474], ["Hf", 0.0004, 0.5545, 0.7079], ["Hf", 0.6238, 0.0607, 0.8621], ["Sn", 0.749, 0.9774, 0.1496], ["Hf", 0.3145, 0.9238, 0.7384], ["O", 0.8758, 0.6776, 0.7847], ["Hf", 0.4972, 0.8244, 0.2928], ["O", 0.6336, 0.7344, 0.8116], ["O", 0.7288, 0.091, 0.0156], ["O", 0.2199, 0.6602, 0.1407], ["O", 0.4712, 0.979, 0.3802], ["O", 0.2555, 0.5361, 0.9624], ["Hf", 0.5355, 0.1066, 0.2821], ["O", 0.143, 0.6717, 0.4259], ["Hf", 0.3271, 0.7058, 0.5147], ["N", 0.7703, 0.8248, 0.0376], ["O", 0.2344, 0.0721, 0.6541]]}, "structure_after_r2scan": {"lattice_angstrom": [[10.912, -0.242, -0.014], [-0.242, 11.037, -0.265], [-0.014, -0.265, 11.556]], "sites_fractional": [["O", 0.4899, 0.9811, 0.7283], ["O", 0.5091, 0.7625, 0.4872], ["O", 0.2186, 0.8428, 0.6047], ["O", 0.2528, 0.0217, 0.8957], ["O", 0.504, 0.5941, 0.3077], ["O", 0.2511, 0.7948, 0.8661], ["Sn", 0.8072, 0.053, 0.6424], ["Sn", 0.0423, 0.0391, 0.2664], ["Hf", 0.5941, 0.8318, 0.6596], ["O", 0.8151, 0.3323, 0.9648], ["Hf", 0.5736, 0.7804, 0.01], ["O", 0.5253, 0.9338, 0.9476], ["N", 0.9974, 0.9769, 0.8208], ["Sn", 0.3264, 0.6356, 0.817], ["Sn", 0.1419, 0.9101, 0.9813], ["O", 0.0429, 0.4542, 0.5547], ["Hf", 0.7423, 0.3193, 0.7978], ["O", 0.8496, 0.4509, 0.7167], ["O", 0.9835, 0.6843, 0.2611], ["O", 0.8721, 0.5748, 0.0771], ["Hf", 0.4337, 0.4423, 0.3641], ["Hf", 0.6198, 0.3048, 0.5225], ["Hf", 0.0524, 0.8341, 0.5319], ["O", 0.327, 0.7774, 0.3521], ["N", 0.0051, 0.3858, 0.3263], ["O", 0.0674, 0.4134, 0.0726], ["Hf", 0.4286, 0.2683, 0.014], ["O", 0.4574, 0.142, 0.1189], ["O", 0.1726, 0.1668, 0.2566], ["N", 0.979, 0.9987, 0.9492], ["Hf", 0.1698, 0.3665, 0.9138], ["O", 0.966, 0.6751, 0.5682], ["O", 0.9429, 0.1358, 0.381], ["O", 0.4074, 0.7499, 0.6905], ["Sn", 0.3063, 0.1316, 0.5061], ["O", 0.9396, 0.1753, 0.1523], ["Hf", 0.2446, 0.4157, 0.6091], ["N", 0.5643, 0.2368, 0.8687], ["O", 0.7152, 0.1231, 0.2611], ["Hf", 0.0513, 0.5894, 0.0303], ["O", 0.1815, 0.2741, 0.4953], ["O", 0.7907, 0.3031, 0.4506], ["O", 0.0491, 0.5138, 0.8685], ["Sn", 0.896, 0.1711, 0.9799], ["Hf", 0.6553, 0.6341, 0.4333], ["Hf", 0.164, 0.772, 0.27], ["Hf", 0.1502, 0.3314, 0.2042], ["O", 0.4533, 0.6443, 0.947], ["O", 0.2531, 0.2908, 0.0578], ["O", 0.5877, 0.926, 0.1759], ["Sn", 0.8182, 0.7243, 0.1781], ["O", 0.5863, 0.47, 0.4693], ["Hf", 0.8371, 0.2765, 0.2785], ["Sn", 0.4611, 0.3201, 0.7478], ["O", 0.6221, 0.4104, 0.6812], ["O", 0.9476, 0.9506, 0.5988], ["O", 0.046, 0.2274, 0.8967], ["O", 0.3298, 0.5275, 0.4847], ["N", 0.4114, 0.2882, 0.5794], ["O", 0.7333, 0.9335, 0.7737], ["O", 0.3819, 0.4826, 0.7337], ["O", 0.6734, 0.4818, 0.8856], ["Hf", 0.3772, 0.5781, 0.1], ["Hf", 0.8672, 0.8426, 0.877], ["O", 0.6841, 0.9426, 0.5576], ["O", 0.0232, 0.7615, 0.9733], ["O", 0.9529, 0.1899, 0.6302], ["O", 0.1526, 0.3252, 0.7313], ["O", 0.6967, 0.7641, 0.3127], ["O", 0.8084, 0.149, 0.8143], ["Hf", 0.987, 0.5619, 0.4061], ["Sn", 0.9959, 0.2807, 0.4836], ["O", 0.4972, 0.4297, 0.0743], ["O", 0.5144, 0.2652, 0.3635], ["O", 0.6522, 0.6346, 0.1075], ["O", 0.437, 0.7485, 0.1428], ["O", 0.6877, 0.1933, 0.6426], ["O", 0.3008, 0.4416, 0.2413], ["Sn", 0.0803, 0.1344, 0.7461], ["O", 0.1523, 0.9147, 0.1584], ["O", 0.6819, 0.6737, 0.6055], ["Hf", 0.7054, 0.4682, 0.0573], ["O", 0.7253, 0.3715, 0.1954], ["Hf", 0.7129, 0.5871, 0.7531], ["O", 0.899, 0.9219, 0.225], ["O", 0.1945, 0.5927, 0.6831], ["O", 0.0914, 0.911, 0.3799], ["O", 0.3304, 0.2885, 0.8648], ["O", 0.812, 0.5677, 0.3919], ["Hf", 0.0009, 0.5613, 0.706], ["Hf", 0.6165, 0.0549, 0.8628], ["Sn", 0.7587, 0.9871, 0.1438], ["Hf", 0.3129, 0.9294, 0.7536], ["O", 0.8789, 0.6803, 0.7866], ["Hf", 0.5076, 0.8167, 0.3013], ["O", 0.6382, 0.7345, 0.8279], ["O", 0.7259, 0.0898, 0.0122], ["O", 0.1991, 0.6464, 0.1431], ["O", 0.4706, 0.9823, 0.3615], ["O", 0.2559, 0.5361, 0.9593], ["Hf", 0.5318, 0.1084, 0.2643], ["O", 0.1425, 0.6819, 0.4285], ["Hf", 0.3229, 0.7109, 0.5173], ["N", 0.7708, 0.8301, 0.0362], ["O", 0.2342, 0.0766, 0.674]]}, "run_times": ["r²SCAN and HSE06 on the channel's crystal in our DFT code (8 atoms): 8 s on 16 vCPUs (Intel Xeon).", "melt, quench and vibrations of the glass with PET-MAD, 6 runs (105 atoms): 1,561 to 1,660 s each on 4 vCPUs (AMD EPYC).", "r²SCAN relaxation of the glass in our DFT code, 6 runs (105 atoms): 185 to 897 s each on 16 vCPUs (AMD EPYC).", "levels of the glass in our DFT code, once with HSE06 and twice with dielectric-dependent PBE0, 6 runs (105 atoms): 459 to 906 s each on 16 vCPUs (AMD EPYC, Intel Xeon).", "melt and quench of the insulator on the channel with PET-MAD, 10 runs (275 atoms): 801 to 3,476 s each on 16 vCPUs (AMD EPYC, Intel Xeon).", "r²SCAN relaxation of the stack in our DFT code, 10 runs (371 atoms): 327 to 1,186 s each on 16 vCPUs (AMD EPYC, Intel Xeon)."]}